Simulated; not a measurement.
{"property": "XPS core-level shifts at a defect", "host": "tetragonal SrTiO₃", "formula": "SrTiO3", "space_group": "I4/mcm", "defect": "Cd on a site of Ti", "symbol": "Cd_Ti(-2)", "charge": -2, "series": ["Core-level shifts of the host's atoms around a guest on a site of Ti in tetragonal SrTiO₃"], "method": "Every value is calculated by DFT, and not measured, in the plane-wave PAW program VASP 6.6.1. The cell has 130 sites, on a lattice from r²SCAN in our DFT code, with one mean-value k-point, a cutoff of 410 eV and the PAW files Cd, O, Sr_sv and Ti_sv. The start is the lowest state of this charge in an earlier search of many sites, shapes and spins, in r²SCAN and HSE06. Its relaxation is in the meta-GGA r²SCAN, as a closed shell. That state's bonds, charges and core levels are used to choose at most three atoms, within 5.5 Å of the defect. On that structure, r²SCAN, the screened hybrid HSE06 and the GGA PBEsol give each one's binding energy as the difference of two total energies (ΔSCF), without and with a whole core hole. Its electron leaves the cell, the valence electrons relax, and the atoms and the other core electrons are held. The hole has no spin, and there is no spin–orbit coupling. Such an energy holds a constant of the PAW file, so only its shift is given, from a reference in the same supercell. Our own code aligns each cell with the perfect one by its far atoms' core levels, and takes out the potential of a charged defect's images, as Kumagai and Oba's point charges (Phys. Rev. B 89, 195205) in the crystal's calculated static permittivity. Bader charges are from critic2, with the smooth valence density summed in the whole density's basins, so they can differ from all-electron ones. The warm-ups start from neutral atoms' density, which in a charged cell draws a harmless warning from VASP's mixer (BRMIX).", "definitions": "A positive shift is to a higher binding energy. It's that between two peaks of one sample, with one Fermi level, in the limit of few defects. A defect that moves the Fermi level also moves all the peaks together, which isn't counted. A charged defect's own potential is counted, with no screening by free carriers or by a nearby defect of the other sign. The initial-state part is from the Kohn–Sham core level in the ground state, and the screening part is the rest, which is negative where the electrons screen the hole better than at the reference. The final state is the one that an SCF with a closed shell reached, and there are no satellites, widths or intensities. Few atoms lie beside a dilute defect, so a shift doesn't show that its peak could be seen. A small v is a vacancy.", "lab_check": "This method missed its lab check, whose mark was a mean miss of 25%. On 36 shifts of a host's atom with one or two known bonds changed, r²SCAN's mean miss was 0.63 eV, or 56% of the measured shifts' mean size (59% in HSE06 and 52% in PBEsol). Of the 34 that were measured at 0.3 eV or more, it gave 33 the right sign and 1 almost no shift, but it gave the smaller shift of Si–H in silicon the wrong sign. All are lines of O, C, Si, Ge or As, so no metal's line was checked, and none was measured at a lone defect in a bulk crystal. They are of the same bond at a surface, at an interface or in a film, where its strain, screening and charge differ. Our shift was too large in 13 of the 14 where our defect was charged (mostly O–H), and too small in 15 of the 22 where it was neutral. On 6 shifts between two forms of a guest, mostly in heavily doped or implanted samples, r²SCAN's mean miss was 2.55 eV (89%), with every sign right. Most of that miss is from two shifts in SiO₂ between forms of opposite charge, which it made about 2.5 times too large.", "known_error": "In our tests in r²SCAN, a cell about twice as large moved 35 shifts at 16 charged defects by a mean 0.02 eV (1.5% of their mean size) and at most 0.08, and 12 shifts at 6 neutral ones by a mean 0.04 eV (6%) and at most 0.15, at a deep defect in silicon. A cutoff of 600 eV with harder PAW files for the light elements moved 20 shifts by a mean 0.01 eV (0.7%). Like atoms' core levels in the perfect cells differ by up to 0.04 eV, and mostly by under 0.01, so a shift of under 0.1 eV means little. Searching 47 defects again, with three times the random moves, found a state that was over 0.1 eV lower at 5 of their 154 stable charges (3%), all in oxides.", "notes": ["Cd's own line isn't given, as this defect is the reference for Cd's other forms in this crystal."], "lines": [{"line": "O 1s", "atom": "O4", "which": "the O whose bonds the defect changes most, or one of several such, which is on or near a site of its own, 2.2 Å from the nearest part of the defect", "neighbours_in_r²SCAN": "1 Ti at 1.81 Å, 1 Cd at 2.16 Å and 4 Sr at 2.51 to 3.11 Å", "Bader_charge_in_r²SCAN_e": -1.26, "against": "the line of O on the same kind of site in the perfect crystal", "shift_eV": {"r²SCAN": -0.15, "HSE06": -0.2, "PBEsol": -0.11}, "shift_from_the_mean_line_of_all_its_sites_eV": {"r²SCAN": -0.15, "HSE06": -0.2, "PBEsol": -0.11}, "agreement_between_methods": "The three methods agree on the sign. They span 0.09 eV, or 59% of their mean size.", "parts_in_r²SCAN_eV": {"initial_state": -0.18, "screening": 0.03}, "alignment_and_images_included_in_r²SCAN_eV": -0.02, "reference_sites_in_r²SCAN": [{"is_this_atom's": true, "share": 0.67, "neighbours": "2 Ti at 1.96 Å and 4 Sr at 2.67 to 2.85 Å", "Bader_charge_e": -1.31, "shift_from_the_mean_eV": 0.0}, {"share": 0.33, "neighbours": "2 Ti at 1.96 Å and 4 Sr at 2.76 Å", "Bader_charge_e": -1.31, "shift_from_the_mean_eV": 0.01}]}, {"line": "Sr 3d", "atom": "Sr9", "which": "the Sr whose bonds the defect changes most, or one of several such, which is on or near a site of its own, 3.4 Å from the nearest part of the defect", "neighbours_in_r²SCAN": "12 O at 2.59 to 2.98 Å", "Bader_charge_in_r²SCAN_e": 1.62, "against": "the line of Sr in the perfect crystal", "shift_eV": {"r²SCAN": 0.15, "HSE06": 0.15, "PBEsol": 0.15}, "agreement_between_methods": "The three methods agree on the sign. They span 0.00 eV, or 0% of their mean size.", "parts_in_r²SCAN_eV": {"initial_state": 0.16, "screening": -0.01}, "alignment_and_images_included_in_r²SCAN_eV": -0.02, "reference_sites_in_r²SCAN": [{"neighbours": "12 O at 2.67 to 2.85 Å", "Bader_charge_e": 1.63}]}, {"line": "Ti 2p", "atom": "Ti20", "which": "of the Ti at and around the defect, the one with the largest initial-state shift, which is on or near a site of its own, 3.9 Å from the nearest part of the defect", "neighbours_in_r²SCAN": "6 O at 1.80 to 2.01 Å", "Bader_charge_in_r²SCAN_e": 2.27, "against": "the line of Ti in the perfect crystal", "shift_eV": {"r²SCAN": -0.23, "HSE06": -0.28, "PBEsol": -0.2}, "agreement_between_methods": "The three methods agree on the sign. They span 0.08 eV, or 34% of their mean size.", "parts_in_r²SCAN_eV": {"initial_state": -0.33, "screening": 0.1}, "alignment_and_images_included_in_r²SCAN_eV": -0.02, "reference_sites_in_r²SCAN": [{"neighbours": "6 O at 1.96 Å", "Bader_charge_e": 2.29}]}], "structure_in_r²SCAN": {"shape": "One Cd lies on a 6-fold site of Ti, with 6 O at 2.16 to 2.17 Å.", "largest_force_eV_per_Å": 0.03, "triplet_above_the_closed_shell_at_this_structure_and_k_point_eV": 2.72, "nearest_and_most_shifted_atoms": {"columns": "atom, x, y and z (Å from the defect's middle), Bader charge (e), and initial-state shift (eV; O 1s, Sr 3d and Ti 2p) from its own site in the perfect crystal, or for one of the defect's own atoms from its reference", "rows": ["Cd1 0.000 0.000 0.000 +1.31 –", "O2 -1.675 -1.342 -0.213 -1.26 -0.14", "O3 -0.003 -0.283 2.140 -1.27 -0.18", "O4 -1.289 1.727 0.133 -1.26 -0.18", "O5 1.712 1.309 0.176 -1.26 -0.15", "O6 0.059 0.286 -2.145 -1.26 -0.17", "O7 1.322 -1.709 -0.156 -1.26 -0.17", "Sr8 2.740 -0.003 -1.942 +1.62 +0.11", "Sr9 -2.742 -0.014 1.960 +1.62 +0.16", "Sr10 -0.020 2.795 -1.947 +1.62 +0.03", "Sr11 0.020 -2.796 1.961 +1.62 +0.06", "Sr12 2.764 -0.034 2.006 +1.62 +0.03", "Sr13 -2.772 0.021 -1.998 +1.61 +0.04", "Sr14 -0.027 -2.792 -1.977 +1.62 +0.06", "Sr15 0.022 2.788 1.993 +1.62 +0.07", "Ti16 2.778 2.753 0.027 +2.27 -0.31", "Ti17 -2.771 2.762 0.025 +2.27 -0.31", "Ti18 -2.777 -2.758 -0.003 +2.27 -0.29", "Ti19 2.768 -2.777 -0.008 +2.27 -0.30", "Ti20 -0.006 -0.006 -3.925 +2.27 -0.33", "Ti21 0.002 0.003 3.928 +2.27 -0.32"]}, "primitive_cell_Å": ["-5.5178 0.0000 0.0000", "0.0000 -5.5178 0.0000", "2.7589 2.7589 3.9129"], "supercell_matrix": [[-2, 1, 0], [-1, -1, 1], [2, 1, 3]], "nearest_image_Å": 12.3}, "run_times": ["r²SCAN relaxation in VASP, with core levels and a triplet's single point (130 atoms): 1,761 s on 16 vCPUs (AMD EPYC).", "r²SCAN relaxation of the perfect cell in VASP, with core levels and Bader charges (130 atoms): 259 s on 16 vCPUs (AMD EPYC).", "r²SCAN single point in VASP, and its Bader charges in critic2, 2 runs (130 atoms): 204 to 336 s each on 16 vCPUs (AMD EPYC).", "r²SCAN single points without a core hole and with each, in VASP, from a semilocal warm-up, 4 runs (130 atoms): 279 to 1,382 s each on 16 vCPUs (AMD EPYC).", "HSE06 single point without a core hole, in VASP, from a semilocal warm-up, 2 runs (130 atoms): 927 to 1,361 s each on 16 vCPUs (AMD EPYC, Intel Xeon).", "HSE06 single point with a core hole, in VASP, from a semilocal warm-up, 7 runs (130 atoms): 908 to 2,327 s each on 16 vCPUs (AMD EPYC, Intel Xeon).", "PBEsol single points without a core hole and with each, in VASP, from a semilocal warm-up, 4 runs (130 atoms): 173 to 621 s each on 16 vCPUs (AMD EPYC).", "PBEsol single point without a core hole, in VASP, from a semilocal warm-up (130 atoms): 203 s on 16 vCPUs (AMD EPYC)."]}